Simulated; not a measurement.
{"formula": "ScPdZn", "space_group": "Cmcm", "property": "relaxed structure and formation energy", "method": {"name": "r²SCAN", "program": "dft", "known_error": "On alloys and other crystals with few anions or none in our tests, it missed measured formation enthalpies by 0.05 eV per atom and volumes by 1.5% on average."}, "notes": ["A learned potential took the relaxation's first steps, and DFT finished it. No distortion of lower symmetry was looked for, except any that an order of spins or orbitals brings, so the crystal may be unstable against one.", "The hull is built from a list of measured and predicted phases of these elements, in the same method. Most of those were relaxed by a learned potential and then loosely by DFT, which in a few left the potential's cell as it was.", "In our tests the cohesive energies of 22 transition metals missed by 0.4 eV per atom on average, and a compound carries its elements' errors in proportion.", "The states at the Fermi level are averaged over about 0.1 eV."], "values": {"formation_energy_eV_per_atom": -0.739, "energy_above_hull_meV_per_atom": 0, "cohesive_energy_eV_per_atom": 3.94, "band_gap_eV": 0.0, "states_at_fermi_level_per_eV_per_atom": 0.53, "unenhanced_sommerfeld_coefficient_mJ_per_K2_per_mol_of_atoms": 1.26, "density_g_per_cm3": 7.03, "volume_Å3_per_atom": 17.06, "magnetic_order": "none", "dimensions_of_bonding": 3, "is_polar": false, "nearest_neighbours_Å": {"Zn–Zn": 2.63, "Pd–Zn": 2.65, "Sc–Pd": 2.77}, "neighbours": {"Sc": "5 Pd (1 at 2.77, 2 at 2.79 and 2 at 2.81 Å), 6 Zn (2 at 2.98 and 4 at 3.14 Å) and 4 Sc at 3.47 Å", "Pd": "4 Zn at 2.65 Å, 5 Sc (1 at 2.77, 2 at 2.79 and 2 at 2.81 Å) and 2 Pd at 3.16 Å", "Zn": "2 Zn at 2.63 Å, 4 Pd at 2.65 Å and 6 Sc (2 at 2.98 and 4 at 3.14 Å)"}, "lowest_mixture_of_other_formulas": [{"formula": "ScPd2Zn", "space_group": "I4/mmm", "share_of_atoms": 0.444, "formation_energy_eV_per_atom": -0.81, "structure_is_from": "OQMD"}, {"formula": "ScZn2", "space_group": "P6/mmm", "share_of_atoms": 0.333, "formation_energy_eV_per_atom": -0.407, "structure_is_by_analogy": true}, {"formula": "ScPd", "space_group": "Pm-3m", "share_of_atoms": 0.222, "formation_energy_eV_per_atom": -0.908, "structure_is_from": "the Materials Project"}], "energy_above_that_mixture_meV_per_atom": -42}, "structure": {"cell": {"a": 4.268, "b": 9.131, "c": 5.252}, "sites": [["Sc", "4c", 0, 0.2929, 0.25], ["Pd", "4c", 0, 0.5961, 0.25], ["Zn", "4a", 0, 0, 0]], "relaxed_in": "r²SCAN", "before_relaxation": {"source": "a calculated one from the Materials Project", "space_group": "Cmcm", "cell": {"a": 4.293, "b": 9.118, "c": 5.251}, "sites": [["Sc", "4c", 0, 0.2932, 0.25], ["Pd", "4c", 0, 0.5965, 0.25], ["Zn", "4a", 0, 0, 0]]}}, "notes_on_the_results": {"notes": ["The formation energy is relative to hcp Sc (ferromagnetic in r²SCAN, unlike the real metal; the moments lower it by about 40 meV per atom), fcc Pd (ferromagnetic in r²SCAN, unlike the real metal; the moments lower it by about 10 meV per atom) and hcp Zn.", "Learned potentials relaxed some other structures of this formula and put them higher, and DFT didn't calculate them, so one may still be lower. The nearest are in space groups P-62m and Pnma, and are estimated to lie about 25 and 25 meV per atom higher.", "The relaxed crystal is itself among the listed phases, one from the Materials Project, and the Materials Project or the COD lists a sample in its space group.", "No lower state came from starting with parallel or opposed spins."]}, "run_times": {"relaxation_and_ground_state": ["r²SCAN single point, 10 runs: from 5 s (6 atoms, 384 k-points, light settings) to 60 s (6 atoms, 320 k-points, spin-polarised, light settings) on 4 vCPUs, summing to 4.1 min.", "r²SCAN single point, 2 runs (12 atoms, 192 k-points, spin-polarised, light settings): 11 to 35 s each on 16 vCPUs (AMD EPYC).", "r²SCAN relaxation (6 atoms, 384 k-points, 5 steps): 43 s on 4 vCPUs (Intel Xeon).", "r²SCAN single point with band energies (6 atoms, 480 k-points, bands at 357 k-points): 6 s on 16 vCPUs (AMD EPYC).", "Together these used 33 vCPU-minutes."]}}